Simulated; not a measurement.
{"material": "amorphous Si₈₄P₁₆ oxide", "family": "silicate glasses and oxynitrides", "design": {"base": "Si", "second": "P", "second_percent": 16, "third": null, "third_percent": 0, "fourth": null, "fourth_percent": 0, "nitrogen": 0}, "nominal_atomic_percent": {"O": 67.53, "P": 5.19, "Si": 27.27}, "method": "One cell of this glass, which learned potentials quenched from the melt and DFT then relaxed. One cell's values scatter about the glass's. Springs kept the hot anions from pairing. So fast a quench leaves more disorder than a real glass has, and the composition may really crystallise or unmix. VASP then calculated the cells in r²SCAN+rVV10 at one k-point, without spin. A cell counts as relaxed if no force is over 0.15 eV/Å. A learned potential proposes how the ions follow a strain or a field, and directions in which it slides are pinned. That can leave one cell's modulus a fifth too high. The moduli are Voigt's averages, an upper bound. Neighbours are counted within 1.32 times the cation's usual distance to its three nearest anions, and their means are over the cations. The mean bond length averages each kind of bond's median. The formation energy is from the elements' crystals and molecules, whose runs had their own cutoff and k-meshes, with no correction. The electrons' responses are plain r²SCAN's. The spectrum is of independent electrons on a finer mesh, with the empty bands raised by HSE06's shift. Tauc's line is fitted where α is 30,000 to 200,000 per cm, and no gap is given where it ends well below the cells' lowest transitions. The index is at 633 nm, from ε∞ in a finite field, with that spectrum's dispersion.", "check_against_measurements": {"summary": "Against measurements on dense films and bulk glasses of oxides and oxynitrides, this method's mean error, and its root-mean-square error in a change, were: density 1% low and 5% (45 cases); Young's modulus 18% low and 21% (29 cases); index 1% high and 3% (34 cases); dielectric constant κ 3% low and 37% (76 cases); Tauc gap 13% low and 23% (31 cases, and 1 with no value). Over amorphous materials of all sorts, they were 1% high and 2% for 50 bond lengths, and 1% high and 13% for 53 coordination numbers. No formation energy or thermal conductivity was compared.", "properties": {"density": {"bar": "met", "least_change_taken_as_resolved": "12%"}, "Young's modulus": {"bar": "missed, with an error in a change of 21% (23% among films), against a bar of 11% and 64% for predicting no change", "least_change_taken_as_resolved": "26%"}, "refractive index": {"bar": "missed, with an error in a change of 4.1% among films, against a bar of 3.5% and 19% for predicting no change", "least_change_taken_as_resolved": "7%"}, "dielectric constant κ": {"bar": "missed, with an error in a change of 37% (45% among films), against a bar of 15% and 90% for predicting no change", "least_change_taken_as_resolved": "57%"}, "Tauc gap": {"bar": "missed, with an error in a change of 23%, against a bar of 9% and 39% for predicting no change", "least_change_taken_as_resolved": "26%"}, "mean bond length": {"bar": "missed, with an error in a change of 2.7% among films, against a bar of 2% and 22% for predicting no change", "least_change_taken_as_resolved": "4%"}, "mean coordination number": {"bar": "missed, with an error in a change of 13% (15% among films), against a bar of 10% and 69% for predicting no change", "least_change_taken_as_resolved": "17%"}}}, "atoms_in_the_cell": {"O": 69, "P": 6, "Si": 27}, "density_g_per_cm3": 2.433, "youngs_modulus_gpa": 62.509, "mean_coordination": 4.0, "mean_bond_length_angstrom": 1.612, "formation_energy_ev_per_atom": -2.806, "static_dielectric_constant": 4.128, "refractive_index": 1.505, "tauc_gap_ev": 7.973, "bulk_modulus_gpa": 34.455, "shear_modulus_gpa": 26.097, "electronic_dielectric_constant": 2.241, "hse06_gap_between_levels_at_gamma_ev": 6.639, "failures": [], "structure_from_the_learned_potential": {"cubic_cell_side_angstrom": 11.209, "positions_angstrom": {"O": [[4.692, 8.279, 4.801], [9.45, 0.262, 2.846], [0.708, 11.167, 10.038], [9.878, 8.896, 2.45], [4.899, 5.626, 4.904], [2.396, 5.955, 0.793], [6.6, 8.073, 8.869], [6.842, 9.392, 6.673], [7.909, 5.453, 6.927], [9.599, 11.204, 0.322], [4.208, 10.713, 5.893], [2.657, 11.082, 8.117], [8.466, 9.704, 4.521], [9.741, 9.319, 9.192], [7.249, 1.53, 3.753], [0.779, 8.032, 8.881], [8.191, 6.048, 4.386], [1.274, 4.131, 5.681], [8.382, 3.789, 3.261], [10.537, 7.948, 11.185], [0.425, 7.757, 4.49], [8.918, 7.805, 6.261], [1.305, 6.549, 6.903], [9.48, 0.916, 8.935], [1.807, 2.139, 9.193], [0.606, 9.933, 1.09], [0.138, 5.381, 10.771], [3.29, 0.464, 10.602], [4.759, 1.366, 7.642], [4.666, 6.749, 2.534], [3.966, 2.976, 10.405], [1.008, 9.04, 6.616], [7.315, 3.436, 5.411], [3.075, 8.115, 7.767], [8.327, 5.552, 10.969], [4.989, 10.377, 3.349], [6.048, 3.715, 7.669], [9.232, 10.386, 6.93], [3.479, 3.68, 7.865], [0.106, 4.567, 8.086], [0.541, 1.301, 1.126], [10.297, 5.551, 5.86], [6.029, 6.535, 0.343], [9.737, 3.578, 9.76], [7.423, 2.316, 9.883], [7.291, 5.661, 2.142], [1.367, 3.649, 0.732], [3.187, 4.066, 3.726], [0.84, 5.266, 3.401], [2.68, 6.834, 4.071], [2.212, 4.74, 9.819], [2.451, 9.643, 4.372], [4.573, 3.014, 5.611], [6.443, 4.02, 0.491], [8.549, 2.929, 7.58], [0.944, 7.572, 2.03], [11.083, 10.251, 4.493], [5.086, 10.067, 8.308], [5.569, 1.541, 0.495], [6.713, 8.332, 2.524], [3.12, 1.923, 1.549], [7.184, 10.753, 1.622], [9.803, 5.752, 2.395], [9.898, 6.505, 9.042], [5.057, 9.061, 1.023], [7.431, 10.503, 8.834], [1.15, 2.694, 3.257], [8.073, 1.944, 1.14], [5.851, 3.637, 3.444]], "P": [[6.472, 9.374, 8.237], [8.563, 5.373, 3.031], [1.645, 7.94, 7.572], [1.589, 5.026, 0.029], [7.117, 5.435, 0.551], [7.188, 2.965, 3.948]], "Si": [[2.101, 0.559, 9.479], [10.486, 7.939, 9.579], [0.031, 0.008, 0.32], [8.366, 9.319, 6.069], [4.146, 11.077, 7.455], [5.597, 7.589, 1.54], [1.212, 6.826, 3.412], [4.268, 6.895, 4.094], [4.081, 9.77, 4.587], [7.461, 3.913, 6.947], [1.6, 4.031, 4.074], [6.876, 2.452, 0.184], [0.457, 5.182, 6.639], [10.471, 5.005, 9.431], [8.54, 0.434, 1.52], [4.614, 4.102, 4.434], [4.726, 2.915, 7.204], [6.016, 9.802, 2.192], [8.835, 2.408, 9.083], [9.042, 10.613, 8.528], [11.058, 8.531, 1.382], [8.856, 6.254, 5.891], [2.853, 3.366, 9.302], [0.999, 9.194, 4.978], [9.744, 10.062, 3.58], [3.992, 1.693, 0.193], [1.562, 2.372, 1.721]]}}, "structure_relaxed_by_dft": {"cubic_cell_side_angstrom": 11.182, "positions_angstrom": {"O": [[4.687, 8.242, 4.8], [9.447, 0.274, 2.827], [0.694, 11.104, 10.004], [9.842, 8.866, 2.453], [4.903, 5.582, 4.88], [2.4, 5.993, 0.767], [6.607, 8.061, 8.871], [6.817, 9.369, 6.669], [7.881, 5.466, 6.912], [9.556, 11.173, 0.303], [4.207, 10.675, 5.887], [2.637, 11.044, 8.087], [8.415, 9.706, 4.498], [9.727, 9.297, 9.149], [7.286, 1.521, 3.775], [0.795, 7.998, 8.872], [8.181, 6.04, 4.362], [1.277, 4.114, 5.669], [8.374, 3.786, 3.251], [10.513, 7.944, 11.162], [0.415, 7.719, 4.495], [8.915, 7.806, 6.229], [1.31, 6.53, 6.895], [9.469, 0.925, 8.915], [1.782, 2.125, 9.193], [0.595, 9.934, 1.121], [0.146, 5.374, 10.757], [3.28, 0.445, 10.569], [4.75, 1.353, 7.639], [4.651, 6.727, 2.523], [3.951, 2.957, 10.374], [0.985, 9.007, 6.617], [7.293, 3.463, 5.39], [3.075, 8.11, 7.729], [8.301, 5.539, 10.923], [4.976, 10.348, 3.347], [6.02, 3.707, 7.649], [9.2, 10.384, 6.902], [3.444, 3.655, 7.829], [0.113, 4.546, 8.079], [0.516, 1.337, 1.067], [10.273, 5.533, 5.852], [6.014, 6.523, 0.334], [9.712, 3.57, 9.756], [7.395, 2.308, 9.85], [7.282, 5.647, 2.125], [1.407, 3.679, 0.758], [3.178, 4.032, 3.696], [0.84, 5.241, 3.381], [2.674, 6.798, 4.081], [2.212, 4.735, 9.797], [2.44, 9.604, 4.374], [4.569, 2.975, 5.583], [6.416, 4.018, 0.481], [8.531, 2.94, 7.558], [0.955, 7.57, 2.038], [11.045, 10.22, 4.49], [5.076, 10.034, 8.309], [5.553, 1.528, 0.497], [6.699, 8.307, 2.507], [3.101, 1.895, 1.548], [7.164, 10.739, 1.626], [9.792, 5.739, 2.379], [9.871, 6.492, 9.017], [5.034, 9.051, 1.016], [7.415, 10.489, 8.818], [1.125, 2.667, 3.252], [8.054, 1.961, 1.141], [5.849, 3.59, 3.413]], "P": [[6.464, 9.354, 8.234], [8.553, 5.365, 3.013], [1.646, 7.916, 7.56], [1.6, 5.039, 0.03], [7.097, 5.425, 0.539], [7.191, 2.955, 3.943]], "Si": [[2.083, 0.539, 9.454], [10.467, 7.922, 9.557], [0.016, 0.012, 0.31], [8.335, 9.312, 6.047], [4.134, 11.036, 7.449], [5.57, 7.575, 1.524], [1.21, 6.801, 3.41], [4.264, 6.859, 4.088], [4.072, 9.734, 4.584], [7.435, 3.923, 6.933], [1.591, 4.003, 4.062], [6.851, 2.449, 0.179], [0.462, 5.163, 6.631], [10.443, 4.995, 9.421], [8.518, 0.448, 1.515], [4.609, 4.059, 4.401], [4.706, 2.896, 7.18], [6.001, 9.781, 2.186], [8.815, 2.411, 9.06], [9.027, 10.598, 8.505], [11.032, 8.519, 1.39], [8.839, 6.252, 5.873], [2.833, 3.354, 9.276], [0.985, 9.162, 4.979], [9.71, 10.045, 3.571], [3.977, 1.673, 0.193], [1.548, 2.37, 1.712]]}}, "run_times": ["melt and quench on the learned potential PET-MAD-S 1.6, 4 runs (102 atoms): 7,187 to 7,778 s each on 4 vCPUs (AMD EPYC).", "r²SCAN+rVV10 relaxation in VASP, 6 runs (98 to 102 atoms): 264 to 1,124 s each on 16 vCPUs (AMD EPYC, Intel Xeon).", "r²SCAN response to a field in VASP, 4 runs (98 to 102 atoms): 877 to 1,193 s each on 16 vCPUs (AMD EPYC, Intel Xeon).", "r²SCAN+rVV10 force constants in VASP, 4 runs (98 to 102 atoms): 394 to 978 s each on 16 vCPUs (AMD EPYC).", "r²SCAN+rVV10 elastic constants in VASP, 6 runs (98 to 102 atoms): 722 to 1,436 s each on 16 vCPUs (AMD EPYC, Intel Xeon).", "HSE06 levels in VASP, 4 runs (98 to 102 atoms): 115 to 162 s each on 16 vCPUs (AMD EPYC, Intel Xeon).", "r²SCAN optical spectrum in VASP, 4 runs (98 to 102 atoms): 301 to 1,085 s each on 16 vCPUs (AMD EPYC, Intel Xeon).", "melt and quench on the learned potential PET-MAD-S 1.6 (with VASP's single points, to correct its pressure), 2 runs (98 atoms): 4,792 to 4,874 s each on 4 vCPUs (AMD EPYC).", "r²SCAN response to a field in VASP (again, by damped steps, as the Born charges had missed their sum rule), 2 runs (98 to 102 atoms): 1,338 to 2,872 s each on 16 vCPUs (AMD EPYC, Intel Xeon)."]}